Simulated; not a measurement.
{"title": "Selective deposition: MoOF₄ [tetrafluorooxomolybdenum] on a layer of the inhibitor aniline on bare W(110)", "layer": {"each_molecule_binds_by": "aniline → C₆H₆N* + ½ H₂", "molecules_in_the_full_cell": 4, "molecules_per_nm2": 2.7, "note": "The layer is taken as given here, whether or not it would form and last at a process's temperature."}, "notation": "A star marks what is bound to the surface, and an inhibitor's group is written as its formula in square brackets.", "series": [{"series": "Selective deposition: MoOF₄ [tetrafluorooxomolybdenum] on a layer of aniline on each surface", "what_changes": "the surface"}, {"series": "Selective deposition: each precursor on a layer of aniline on bare W(110)", "what_changes": "the precursor"}, {"series": "Selective deposition: MoOF₄ [tetrafluorooxomolybdenum] on a layer of each inhibitor on bare W(110)", "what_changes": "the inhibitor"}], "method": {"slab": "The slab was cut from the bulk crystal, with 4 atomic layers. The lowest 2 are held at the bulk's places. Its pattern was then repeated in a wider cell. Learned potentials proposed the layer's packing. For this record DFT relaxed all but the 42 held atoms of the slab's 136 (W₈₄C₂₄H₂₄N₄), in a periodic cell of 12.94 by 12.94 Å at 118° (1.48 nm²) that is 25 Å high. Those atoms and that height are the full layer's.", "dft": "Plane-wave PAW DFT, with a cutoff of 570 eV (around which the plane waves fade out), a 2×2 mesh of k-points shifted from Γ by 0.5 and 0.5 of a step, Gaussian smearing of 0.2 eV and a dipole correction. Each gas is one molecule in a box, at the same cutoff. Structures were converged on r²SCAN+rVV10's own forces, to 0.05 eV/Å, or at worst 0.1, unless a doubt says otherwise, by our optimiser, in which a learned potential only chooses the next point. Each energy is then a single point with a search for lower electronic states, magnetic ones included. The values in optB88-vdW and rev-vdW-DF2 are such single points on r²SCAN+rVV10's structures, and not those methods' own minima or saddles.", "search": "The structures were proposed by the potential PET-MAD (PET-MAD-S 1.6, learned from r²SCAN without spin), with D3(BJ) added. For binding, the whole precursor was dropped on the layer from up to 32 starts, and the lowest were briefly annealed with the layer. A reaction's own start counts as bound too, unless the potential's way in to it has a hump that would hinder it. A lower start behind such a hump is noted, or listed as a reaction if it binds by over 1.8 eV. Each search's energies count from the lowest, in DFT, of a few forms of the layer alone, among them any lower one that it had itself made. These reactions were searched, unless a note says otherwise: the sort that is fastest on the clean face and up to two others, at the roomiest places that the layer leaves, and the likeliest of a few sorts of attack on the inhibitor. For each, the precursor was lowered into the layer from up to 32 starts, held with its bonds half made, and annealed. The lowest structures were climbed to saddles, or scanned along those bonds. Where the top was low, the precursor was also drawn back out by stages, to look for a higher point on its way in. DFT then converged the best path's top and its products, but didn't follow the path between them. A saddle has a negative curvature in DFT along the reacting bonds, and may have soft unstable motions besides. Where none was reached, the top is a structure that springs held, without the springs' energy, which can lie above or below the true saddle. Where the way in has a top too, the values are for the one whose free energy at 500 K is estimated to be higher, and each rate takes whichever is higher by its own method and temperature. A second learned potential also annealed some of the best structures, and its structure is used where DFT found that clearly lower. A lower pose or path, or another reaction altogether, may exist.", "warnings": "The optimiser's points go through the program's interface for dynamics, which can warn of a trajectory's energy whenever the search jumps to an unrelated structure. A real change of electronic state at a given structure shows against its single point, and is then listed as a doubt.", "states": "All of these are r²SCAN+rVV10's, unless a key names another method. An atom's number is its place in the cell, and a bonded neighbour is any atom within about 1.3 times the sum of the covalent radii, which at a saddle can be a mere contact. Energies count from the surface before the step, with any arriving gas far away. Atoms' moments are Hirshfeld's. The dipole is the whole cell's, and is positive where its positive end is on top. The room above a site is the mean distance to the inhibitors' nearest heavy atom from points 1.5, 3 and 4.5 Å above it, each counted up to 6 Å. Positions are those of the precursor and the atoms that hold it, with the vacuum along +z.", "rates": "Rates are by transition-state theory, from each named method's energies on r²SCAN+rVV10's structures, with a value for each temperature. The spread is the range of the methods' logarithms. rev-vdW-DF2 and optB88-vdW are close kin, so their agreement shows little. Gases are ideal, with their translation, rigid rotation, symmetry number and spin. Vibrations from the clean face are r²SCAN+rVV10's harmonic ones for the same sort of state without the inhibitor, so they leave out any entropy that crowding takes. Estimated vibrations come from a rule of ours, which turns a gas's rigid motions into soft vibrations and is fitted to calculated ones, so their prefactors are only typical ones. On 919 calculated states, most of them outside that fit, it misses the free energy's thermal part by 12% on average (about 13-fold in a rate at 280 °C), and by far more with bulky ligands, so it's shifted to match a like calculated state where there is one. Every site is taken to cover 0.2 nm², to match the calculated one, to ignore its neighbours and to trap each molecule that strikes it while it's empty. Desorption follows from that by detailed balance. “At once” marks a constant over kT/h, about 10¹³ s⁻¹, where this theory fails and no spread is given. A reaction's rate is how fast an unreacted site is converted for good, if that were its only reaction. A product can fall back until its by-product leaves, or until a further step uses it up, which is assumed to take a second. Only the time that a site spends unreacted is counted, so a rate can exceed that step's. A reaction with no barrier, whose product lies below the bound molecule, is taken straight from the gas, with no wait as that molecule, so its rate is an upper limit. The rate includes the wait for a molecule, so it can't exceed the collisions, and methods that all reach that limit may still differ on the barrier. Tunnelling, other conformers and a weakly bound molecule's free gliding are left out, so the spread isn't the whole error. These are single steps on an ideal face, and not rates of growth."}, "known_errors": ["This method's transition states missed our check against measurements: r²SCAN+rVV10 put 18 of 19, mostly of small molecules on silicon and metals, lower against the gas than experiments do, and was off by 0.38 eV on average (76% of their mean size, or 3.7 decades in a rate at 250 °C), and rev-vdW-DF2 by 0.30 eV (59%). A second check judged r²SCAN+rVV10's mean errors by pass marks that we fixed beforehand. Its measurements are mostly of small molecules, and its desorptions mostly of weakly bound ones, near 200 K. The 55 free-energy barriers to desorption from metals were 22% off, mostly too high, which passes, but is no better than guessing one value for all (rev-vdW-DF2 was 30% off, mostly too low, and misses). Without Au and Ag r²SCAN+rVV10's error is 32%, which would miss. The 31 on bare oxides and graphite were 18% off, which passes (rev-vdW-DF2 was 29% off, and misses). The 20 prefactors of desorption were 1.5 decades off, mostly too high, which only just passes, but is no better than guessing one value for all. The 16 free-energy barriers to a first reaction on metals were 26% off, mostly too low, which misses (rev-vdW-DF2 was 26% off, mostly too low, and misses). The 14 free-energy barriers to a layer's decomposition on metals were 51% off, mostly too high, which misses, and is no better than guessing one value for all (rev-vdW-DF2 was 50% off, and misses). The worst was four times too high, in a perfect layer that left its fragments no free site, and 3 more layers gave no value. The 10 chances that a precursor reacts at a collision were 4.2 decades off, too high in 8, which misses, and is no better than guessing one value for all (rev-vdW-DF2 was 4.0 decades off, too high in 8, and misses). About half of those references are our estimates from the dose that saturates a face, whereas the calculation is for its best site. The 12 chances that H₂ or CH₄ reacts at a collision with a metal were 1.6 decades off, too high in 12, which passes (rev-vdW-DF2 was 1.0 decades off, too high in 10, and passes). The 43 full layers' densities were 27% off, which misses. On metals the outcome was right for 42 of 43 molecules that react on heating, and 18 of 27 that leave whole, which misses. Another 5 of its slowest cases hadn't ended. No rate was checked for a precursor of Mo, Ru or Hf, on a native oxide, or for any precursor on a layer.", "The layer is one packing in a small periodic cell, on an ideal slab, and a missing molecule repeats in every cell. A real layer has a range of gaps, and boundaries and dirt, and can spread aside to make room. A co-reactant can also change it, as by hydrolysing a silane's remaining ligands. So these numbers don't say whether a real film grows. No barrier in a layer has been checked against a measurement.", "Forty cases on layers were searched again, from another seed and with twice the effort. In r²SCAN+rVV10, 76 bound states moved by 0.06 eV on average (5% of the binding), and three were lower by 0.2 to 0.9 eV. 126 reactions' tops moved by 0.15 eV (13% of their mean distance from the gas's level): 12 were lower by 0.2 to 1.3 eV, and 14 higher by 0.2 to 1.0. So the fastest rate at 250 °C moved over a hundredfold on 17 of 75 faces. Both searches share their potentials and their rules for sites, and can miss the same path.", "Outside the rates, energies are electronic ones, extrapolated to no smearing, with no zero-point, thermal or entropy terms and no spin–orbit coupling. They hold for this slab and coverage, and the slab's size wasn't varied for this case.", "These are calculated steps on ideal slabs, and no forecast of whether or where a film grows, even where the methods agree. A rule that we built on such steps called 22 of 50 published cases of selective deposition rightly (44%), where always saying “no selectivity” gets 25."], "on_the_full_layer": {"the_layer_alone": {"room_above_the_roomiest_site_Å": 2.6, "work_function_eV": 3.13, "dipole_e_Å": 1.58}, "binding": {"doubts": ["Some of these results are doubtful; see the notes after them."], "value": {"quantity": "adsorption energy of the whole precursor, which is negative where it binds", "eV": {"r²SCAN+rVV10": -3.04, "optB88-vdW": -2.54, "rev-vdW-DF2": -2.35}, "agreement": "The slab's 3 methods with dispersion agree on the sign, and span 0.69 eV, or 23% of r²SCAN+rVV10's value."}, "held_by": "bonding of its Mo to the face's W, bonding of its O to the face's W and bonding of its F to the face's W", "shortest_distances_Å": {"its O to the face's W": 2.03, "its Mo to the face's W": 2.54}, "height_of_its_Mo_above_the_undisturbed_layer's_highest_heavy_atom_Å": -2.4, "bader_charge_of_the_bound_molecule_e": -2.02, "notes_on_the_results": {"doubts": ["The search moved inhibitors by up to 1.9 Å across the face, and the energies include that. No barrier to those moves was calculated, so the layer may block more than this shows."]}}, "reactions": [{"sort": "scission of its Mo–O bond", "equation": "MoOF₄ → MoF₄* + O*"}, {"sort": "scission of its Mo–F bond", "equation": "MoOF₄ → MoOF₃* + F*"}, {"sort": "an attack at the inhibitor's own N–H", "equation": "[C₆H₅N]H* + MoOF₄ → [C₆H₅N]MoOF₃* + HF"}], "rates": {"celsius": [250, 400, 550], "gas_pressure_Pa": 10, "log10_collisions_with_a_site_per_second": [4.2, 4.2, 4.1], "the_whole_molecule": {"vibrations": "estimated", "entropy_of_adsorption_J_per_mol_K_at_400_C_and_1_bar": -202, "desorption": {"log10_prefactor_per_second_at_400_C": 18.5, "arrhenius_activation_energy_eV_at_400_C": {"r²SCAN+rVV10": 2.98, "rev-vdW-DF2": 2.29, "optB88-vdW": 2.48}, "log10_rate_constant_per_second": {"r²SCAN+rVV10": [-10.2, -3.8, 0.2], "rev-vdW-DF2": [-3.6, 1.3, 4.4], "optB88-vdW": [-5.5, -0.1, 3.3], "spread": [6.6, 5.1, 4.2]}}, "log10_share_of_sites_taken_if_it_did_not_react": {"r²SCAN+rVV10": [0.0, 0.0, 0.0], "rev-vdW-DF2": [0.0, 0.0, -0.5], "optB88-vdW": [0.0, 0.0, -0.1], "spread": [0.0, 0.0, 0.5]}}, "reactions": [{"equation": "MoOF₄ → MoF₄* + O*"}, {"equation": "MoOF₄ → MoOF₃* + F*"}, {"equation": "[C₆H₅N]H* + MoOF₄ → [C₆H₅N]MoOF₃* + HF, where the inhibitor's group is in square brackets", "vibrations": "estimated", "over_its_transition_state_from_the_bound_molecule": {"log10_prefactor_per_second_at_400_C": 13.2, "arrhenius_activation_energy_eV_at_400_C": {"r²SCAN+rVV10": 1.93, "rev-vdW-DF2": 1.97, "optB88-vdW": 2.03}, "log10_rate_constant_per_second": {"r²SCAN+rVV10": [-5.3, -1.2, 1.4], "rev-vdW-DF2": [-5.7, -1.5, 1.2], "optB88-vdW": [-6.3, -2.0, 0.8], "spread": [1.0, 0.8, 0.6]}}, "log10_reverse_rate_constant_per_second": {"r²SCAN+rVV10": [4.9, 6.7, 7.9], "rev-vdW-DF2": [2.7, 5.0, 6.5], "optB88-vdW": [3.3, 5.5, 6.9], "spread": [2.2, 1.7, 1.4]}, "log10_chance_that_a_colliding_molecule_reacts_before_it_leaves": {"r²SCAN+rVV10": [0.0, 0.0, 0.0], "rev-vdW-DF2": [-2.1, -2.8, -3.3], "optB88-vdW": [-0.9, -1.9, -2.5], "spread": [2.1, 2.8, 3.3]}, "log10_rate_per_site_per_second_if_it_were_the_only_reaction": {"r²SCAN+rVV10": [-5.3, -1.2, 1.4], "rev-vdW-DF2": [-5.7, -1.5, 0.7], "optB88-vdW": [-6.3, -2.0, 0.8], "spread": [1.0, 0.8, 0.7]}}]}}, "on_the_layer_with_one_molecule_missing": {"the_layer_alone": {"room_above_the_roomiest_site_Å": 4.0, "work_function_eV": 3.25, "dipole_e_Å": 1.47}, "binding": {"value": {"quantity": "adsorption energy of the whole precursor, which is negative where it binds", "eV": {"r²SCAN+rVV10": -4.45, "optB88-vdW": -3.98, "rev-vdW-DF2": -3.85}, "agreement": "The slab's 3 methods with dispersion agree on the sign, and span 0.60 eV, or 13% of r²SCAN+rVV10's value."}, "held_by": "bonding of its Mo to the face's W, bonding of its O to the face's W, bonding of its F to the face's W and hydrogen bonding of its F to an inhibitor's H", "shortest_distances_Å": {"its O to the face's W": 2.04, "its Mo to the face's W": 2.64}, "height_of_its_Mo_above_the_undisturbed_layer's_highest_heavy_atom_Å": -0.3, "bader_charge_of_the_bound_molecule_e": -1.98}, "reactions": [{"sort": "scission of its Mo–O bond", "equation": "MoOF₄ → MoF₄* + O*"}, {"sort": "the reaction of a pose as DFT relaxed it", "equation": "MoOF₄ → its products* (Mo–F parted)", "outcome": "A pose that the learned potential had reached from the gas, with springs keeping the precursor whole, reacted as DFT relaxed it. No barrier before that pose was searched for.", "values": [{"quantity": "reaction energy with all the products on the surface, from the layer and the gas apart", "eV": {"r²SCAN+rVV10": -4.75, "optB88-vdW": -4.36, "rev-vdW-DF2": -4.19}, "agreement": "The slab's 3 methods with dispersion agree on the sign, and span 0.56 eV, or 12% of r²SCAN+rVV10's value."}], "states": [{"state": "the products on the surface", "energy_eV": -4.75, "height_of_its_Mo_above_the_undisturbed_layer's_highest_heavy_atom_Å": -0.1, "bonded_neighbours_Å": {"Mo124": "O125 1.83, F126 1.90, F129 1.93, F128 2.07, W77 2.60, W78 2.87, W82 2.89"}, "bader_charges_e": {"Mo124": 1.71}, "work_function_eV": 3.91, "dipole_e_Å": 0.93}], "positions_Å": {"the products on the surface": "W76 -2.71 1.64 12.63; W77 -2.92 4.34 12.77; W78 -3.09 7.14 12.79; W82 -0.43 5.50 12.67; Mo124 -2.19 5.51 14.97; O125 -2.80 7.23 14.80; F126 -3.73 4.86 15.87; F127 -2.83 2.74 14.38; F128 -0.22 6.10 14.72; F129 -1.17 4.29 16.07"}}], "not_searched": ["No further reaction was searched, since in the learned potential the precursor reacts freely with the face itself."], "note_on_the_rates": "The bound precursor hardly leaves at these temperatures, so its metal is taken up however slowly it then reacts.", "rates": {"celsius": [250, 400, 550], "gas_pressure_Pa": 10, "log10_collisions_with_a_site_per_second": [4.2, 4.2, 4.1], "the_whole_molecule": {"vibrations": "estimated", "entropy_of_adsorption_J_per_mol_K_at_400_C_and_1_bar": -202, "desorption": {"log10_prefactor_per_second_at_400_C": 18.5, "arrhenius_activation_energy_eV_at_400_C": {"r²SCAN+rVV10": 4.39, "rev-vdW-DF2": 3.79, "optB88-vdW": 3.92}, "log10_rate_constant_per_second": {"r²SCAN+rVV10": [-23.9, -14.4, -8.4], "rev-vdW-DF2": [-18.0, -9.9, -4.7], "optB88-vdW": [-19.3, -10.9, -5.5], "spread": [5.9, 4.5, 3.7]}}, "log10_share_of_sites_taken_if_it_did_not_react": {"r²SCAN+rVV10": [0.0, 0.0, 0.0], "rev-vdW-DF2": [0.0, 0.0, 0.0], "optB88-vdW": [0.0, 0.0, 0.0], "spread": [0.0, 0.0, 0.0]}}, "reactions": [{"equation": "MoOF₄ → MoF₄* + O*"}, {"equation": "MoOF₄ → its products* (Mo–F parted)", "note": "No barrier was found on the path to its product, so its rate is an upper limit.", "vibrations": "estimated", "log10_chance_that_a_colliding_molecule_reacts_before_it_leaves": {"r²SCAN+rVV10": [0.0, 0.0, 0.0], "rev-vdW-DF2": [0.0, 0.0, 0.0], "optB88-vdW": [0.0, 0.0, 0.0], "spread": [0.0, 0.0, 0.0]}, "log10_rate_per_site_per_second_if_it_were_the_only_reaction": {"r²SCAN+rVV10": [4.2, 4.2, 4.1], "rev-vdW-DF2": [4.2, 4.2, 4.1], "optB88-vdW": [4.2, 4.2, 4.1], "spread": [0.0, 0.0, 0.0]}}]}}, "run_times": ["annealing of the layer with the learned potential PET-MAD and D3(BJ), 2 runs (123 to 136 atoms): 211 to 296 s each on 16 vCPUs (AMD EPYC, Intel Xeon).", "search for the precursor's poses on the layer with the learned potential PET-MAD and D3(BJ), 2 runs (129 to 142 atoms): 552 to 554 s each on 16 vCPUs (AMD EPYC, Intel Xeon).", "search for the precursor's reaction in the layer with the learned potential PET-MAD and D3(BJ), 4 runs (129 to 142 atoms): 1,550 to 2,823 s each on 16 vCPUs (AMD EPYC, Intel Xeon).", "r²SCAN+rVV10 relaxation of a molecule in the DFT code, with the learned potential PET-MAD choosing the steps, 2 runs (2 to 6 atoms): 30 s each on 8 vCPUs (AMD EPYC).", "r²SCAN+rVV10 single point of a molecule in the DFT code, with a search for lower electronic states, 2 runs (2 to 6 atoms): 26 to 47 s each on 8 vCPUs (AMD EPYC).", "r²SCAN+rVV10 relaxation, with the learned potential PET-MAD choosing the steps, 17 runs (123 to 142 atoms): 204 to 1,712 s each on 16 vCPUs (AMD EPYC, Intel Xeon).", "anneals by molecular dynamics, and relaxations with a learned potential, and not DFT, 7 runs (129 to 142 atoms): 59 to 159 s each on one shared H100.", "r²SCAN+rVV10 single point, with a search for lower electronic states, 15 runs (123 to 142 atoms): 917 to 4,584 s each on 16 vCPUs (AMD EPYC, Intel Xeon).", "r²SCAN+rVV10 search for a saddle in the DFT code, with the learned potential PET-MAD choosing the steps, 6 runs (129 to 142 atoms): 539 to 4,201 s each on 16 vCPUs (AMD EPYC, Intel Xeon).", "r²SCAN+rVV10 search for a saddle in the DFT code, with the learned potential PET-MAD choosing the steps, 2 runs (142 atoms): 971 to 1,568 s each on 32 vCPUs (AMD EPYC, Intel Xeon).", "r²SCAN+rVV10 single point, with a search for lower electronic states, 4 runs (142 atoms): 351 to 668 s each on 32 vCPUs (AMD EPYC, Intel Xeon).", "r²SCAN+rVV10 held relaxation, with the learned potential PET-MAD choosing the steps, 3 runs (142 atoms): 231 to 1,109 s each on 16 vCPUs (AMD EPYC, Intel Xeon).", "r²SCAN+rVV10 held relaxation, with the learned potential PET-MAD choosing the steps (142 atoms): 820 s on 32 vCPUs (Intel Xeon).", "r²SCAN+rVV10 relaxation, with the learned potential PET-MAD choosing the steps (142 atoms): 728 s on 32 vCPUs (AMD EPYC).", "rev-vdW-DF2 single point, with a search for lower electronic states, 7 runs (123 to 142 atoms): 482 to 2,330 s each on 16 vCPUs (AMD EPYC, Intel Xeon).", "optB88-vdW single point, with a search for lower electronic states, 7 runs (123 to 142 atoms): 446 to 2,261 s each on 16 vCPUs (AMD EPYC, Intel Xeon).", "rev-vdW-DF2 single point of a molecule in the DFT code, with a search for lower electronic states, 2 runs (2 to 6 atoms): 18 to 29 s each on 8 vCPUs (AMD EPYC).", "optB88-vdW single point of a molecule in the DFT code, with a search for lower electronic states, 2 runs (2 to 6 atoms): 21 to 25 s each on 8 vCPUs (AMD EPYC).", "rev-vdW-DF2 single point, with a search for lower electronic states, 8 runs (129 to 142 atoms): 233 to 482 s each on 32 vCPUs (AMD EPYC, Intel Xeon).", "optB88-vdW single point, with a search for lower electronic states, 8 runs (129 to 142 atoms): 199 to 424 s each on 32 vCPUs (AMD EPYC, Intel Xeon)."]}